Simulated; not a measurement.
{"formula": "Ca6N3H2I", "space_group": "P-3m1", "property": "spin–orbit splittings at the band edges", "method": {"name": "r²SCAN with spin–orbit coupling", "program": "dft", "known_error": "In our tests on 11 semiconductors with no atom heavier than tellurium, r²SCAN's split-off energies were typically 5% under the measured ones (in Carrier and Wei, arXiv:cond-mat/0403409), while its gaps are usually too narrow, and its spin splittings have had only one test against measurement (Sakano et al., arXiv:1205.3005)."}, "notes": ["The bands, and so the gap, were made self-consistent with spin–orbit coupling, with no atom moved.", "The crystal has an inversion, which with time reversal keeps every level twofold, so no band's spins are split.", "The remaining notes are on the crystal's structure and ground state.", "The gap in r²SCAN is typically 20 to 30% too narrow, by our tests.", "With spin–orbit coupling a gap in r²SCAN is usually too narrow, so it needn't be nearer the real one than the gap without."], "values": {"r²SCAN_gap_without_the_coupling_eV": 2.33, "r²SCAN_gap_with_the_coupling_eV": 2.05, "valence_top_at": "Γ", "conduction_bottom_at": "M", "valence_spin_splitting_meV": 0, "valence_spin_splitting_coefficient_α_eV_Å": 0, "conduction_spin_splitting_meV": 0, "conduction_spin_splitting_coefficient_α_eV_Å": 0}, "structure": {"cell": {"a": 3.656, "c": 18.872}, "sites": [["Ca", "2c", 0, 0, 0.2394], ["Ca", "2d", "1/3", "2/3", 0.0646], ["Ca", "2d", "1/3", "2/3", 0.6313], ["N", "1a", 0, 0, 0], ["N", "2d", "1/3", "2/3", 0.3041], ["H", "2d", "1/3", "2/3", 0.8479], ["I", "1b", 0, 0, 0.5]], "relaxed_in": "r²SCAN", "starting_structure": "a calculated one, made by putting other elements into a structure from the Materials Project or the Crystallography Open Database and relaxing it with the learned potential PET-OMat"}, "ground_state": {"method": "r²SCAN", "program": "dft", "energy_above_hull_meV_per_atom": 20, "magnetic_order": "none"}, "notes_on_the_results": {"notes": ["Without the coupling, neither edge is a threefold level that lies clear of the other bands, so no split-off energy is given."]}, "run_times": {"this_property": ["r²SCAN+SOC single point with band energies (12 atoms, 98 k-points, with a search for the band edges over many further k-points): 9 s on 16 vCPUs (Intel Xeon)."]}}